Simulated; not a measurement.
{"formula": "LaDyO3", "space_group": "Ia-3", "property": "random alloy", "of": {"alloy": "(La1-xDyx)2O3", "x": 0.5}, "method": {"name": "r²SCAN on a special quasirandom cell of 120 atoms, at 0 K and without the entropy of mixing; the gap is HSE06's without spin–orbit coupling, self-consistent on one k-point, plus what a dense mesh adds in the end members, and with degenerate band edges averaged", "program": "Our DFT code, and icet 4.0 for the arrangement", "known_error": "In our tests on crystals other than halides to which it gave 4 to 6 eV, HSE06 missed 14 measured band gaps by 0.4 eV on average, nearly always too narrow, and 28 edges of absorption by as much, either way; in 15 alloys, mostly of tetrahedral semiconductors, its bowing was 0.2 eV off on average."}, "notes": ["Those differ slightly, which adds to the error of any difference between the runs, and can by itself fail a check.", "Real 4f levels can lie within the gap, and absorb light below it.", "The distances are means over each shared site's 6 nearest atoms.", "La is spread evenly over 2 kinds of site, though real atoms may prefer one.", "Dy is calculated as trivalent, with its 4f electrons held in the core, so their moment and levels are left out. Its PAW file is pslibrary's, regenerated with an added f projector that was set by agreement with VASP.", "Holding 4f in the core leaves false steps in formation energy from one lanthanide to the next. In our tests against measurement, and relative to La₂O₃, the sesquioxides in plain r²SCAN are bound too weakly by 0.4 eV for each Pr, 0.25 for Nd and 0.1 for Sm, and too strongly by up to 0.1 for Tb to Er and 0.2 for Tm. Gd's and Lu's, with 4f in the valence, are 0.15 and 0.2 too weak on that scale. The steps are smaller in alloys. A frozen 4f shell overstates the lanthanides' contraction. In our r²SCAN tests against measured cells, insulators' volumes were typically 2% too large with Pr or Nd and 1 to 2% too small with Dy to Tm, against 0.5% too large with Y, La or Lu."], "values": {"band_gap_eV": 5.08, "band_gap_with_spin_orbit_eV": null, "gap_type": "indirect", "valence_top_at": "H", "conduction_bottom_at": "Γ", "least_direct_gap_eV": 5.25, "bowing_at_this_x_eV": 0.59, "end_members_gaps_in_this_structure_eV": {"La2O3": 4.92, "Dy2O3": 5.48}, "mixing_energy_meV_per_atom": 25.0, "interaction_parameter_eV_per_shared_site": 0.25, "formation_energy_eV_per_atom": -3.77, "density_g_per_cm3": 7.01, "volume_Å3_per_atom": 16.56, "volume_above_vegards_law_percent": -0.2, "mean_nearest_neighbour_distances_Å": {"La–O": 2.43, "Dy–O": 2.31}}, "structure": {"cell": {"a": 10.982}, "sites": [[{"La": 0.5, "Dy": 0.5}, "8a", 0, 0, 0], [{"La": 0.5, "Dy": 0.5}, "24d", 0.2801, 0, 0.25], ["O", "48e", 0.1004, 0.1402, 0.6289]], "relaxed_in": "r²SCAN", "starting_structure": "one between the relaxed La2O3 and Dy2O3, both begun in the structure of La2O3, which is a calculated one from the Materials Project"}, "ground_state": {"method": "r²SCAN", "program": "our DFT code", "energy_above_hull_meV_per_atom": 25}, "notes_on_the_results": {"notes": ["The gap with spin–orbit coupling isn't given, since our DFT code can't add it with the PAW data that hold the 4f electrons of Dy in the core.", "The bowing is of the gap from H to Γ, which is 4.92 eV in La2O3 and 5.54 in Dy2O3.", "Holding 4f in the core leaves false steps in volume: in our tests it was about 2% too large with Pr or Nd and 1 to 2% too small with Dy to Tm, against about 0.5% too large with La, Y or Lu. So the end members' difference in size, and the mixing energy that comes from it, can be far off where that difference is small.", "The structure is the supercell's average, in La2O3's symmetry, and the atoms lie up to 0.21 Å from its sites. A learned potential took the relaxation's first steps, and DFT finished it.", "The formation energy is relative to hcp Dy, double hcp La and O₂ molecules.", "Another structure of this formula, one built by analogy in space group Pnma, lies 8 meV per atom below the crystal. That structure has a formation energy of −3.779 eV per atom and 15.3 Å³ per atom, and is listed with 20 atoms in its primitive cell. On its own mesh of k-points, that structure's gap is 5.0 eV in r²SCAN."]}, "run_times": {"this_property": ["The learned potential PET-MAD, first guess at the structure, which DFT may not use (40 atoms): 15 s on 4 vCPUs (AMD EPYC).", "Our DFT code, r²SCAN single point, 4 runs (40 atoms): from 8 s to 12 s (both of those: 3×3×3 k-mesh, spin-polarised) on 16 vCPUs (AMD EPYC), summing to 40 s.", "Our DFT code, r²SCAN single point, 2 runs (40 atoms, 24 k-points): 24 to 30 s each on 4 vCPUs (AMD EPYC).", "Our DFT code, r²SCAN relaxation, 3 runs: from 10 s (40 atoms, 3×3×3 k-mesh, 6 steps) to 2.4 min (120 atoms, 2×2×2 k-mesh, 5 steps) on 16 vCPUs (AMD EPYC), summing to 2.8 min.", "Our DFT code, r²SCAN single point with band energies, 6 runs: from 10 s (40 atoms, 3×3×3 k-mesh, bands at 12 k-points) to 38 s (120 atoms, 1 k-point, bands at 5 k-points) on 16 vCPUs (AMD EPYC), summing to 1.8 min.", "The learned potential PET-OMat, first guess at the structure, which DFT may not use (40 atoms): 11 s on 4 vCPUs (AMD EPYC).", "The learned potential PET-OMat, relaxations of the shaken end members, with the choice of their supercell (120 atoms): 48 s on 4 vCPUs (AMD EPYC).", "Our DFT code, HSE06 single point with band energies, 2 runs (40 atoms, bands at 3 k-points): 43 s (2×2×2 k-mesh) and 2.4 min (3 k-points) on 16 vCPUs (AMD EPYC).", "Our DFT code, HSE06 single point with band energies, 2 runs (40 atoms, bands at 3 k-points): 2.6 min (2×2×2 k-mesh) and 3.7 min (3 k-points) on 16 vCPUs (AMD EPYC).", "icet and the learned potential PET-OMat, search for a special quasirandom structure, and its relaxation to start DFT from (120 atoms): 42 s on 4 vCPUs (Intel Xeon).", "Our DFT code, HSE06 single point with unfolded bands (120 atoms, 1 k-point, bands at 3 k-points): 54 min on 16 vCPUs (AMD EPYC).", "Together these used 18 vCPU-hours.", "Its runs, timed or not, include those on its pure end members."]}}